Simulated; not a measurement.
{"property": "binding of a point defect to a dislocation", "host": "GaAs", "host_structure": "zinc-blende", "dislocation": "30° Shockley partial", "burgers_vector": "1/6⟨112⟩, 2.31 Å long", "line": "⟨110⟩", "glide_plane": "{111}", "core": "As core", "form": "glide set, with its core atoms paired along the line", "defect": "Fe in place of Ga", "series": ["Substitutes for Ga, and its vacancy, at the 30° Shockley partial (As core) in GaAs, by defect", "Fe in place of Ga at the dislocations of GaAs, by dislocation"], "definition": "The defect's energy in the perfect crystal less that at its best place found at the core, each over the same cell without it, so that a positive value means attraction. The defect is defined by the atoms added and removed, and may take any shape. The main value has the Fermi level at the middle of each method's own gap, and on each side the charge that HSE06 makes stable there, among those found. The cores' own bands keep their filling.", "cell": "A periodic cell of 576 atoms, 16.0 Å long along the line, has two straight dislocations of opposite sign, joined by a ribbon of intrinsic stacking fault. Each lies 19 Å from the nearest other, and the cell was strained to cancel its mean stress, except along the line. The two cores are chemically unlike, and can carry opposite charges, which shifts each one's electrostatic potential. One dislocation takes the defect.", "method": "Plane-wave PAW DFT in our DFT code, at 0 K, with no vibrations or spin–orbit coupling. Every run has a cutoff of 330 eV (the middle of its fade, and below the program's default for many elements), with our DFT code's larger frozen core for As, and Gaussian smearing of 0.01 eV. r²SCAN relaxed the structures, at its own lattice. The values in HSE06 and a dielectric-dependent r²SCAN hybrid (8.6% exact exchange, which is 1/ε∞ in r²SCAN) are single points on those. Each supercell's energy follows our DFT code's search for lower electronic states, magnetic ones included. The reference is a perfect supercell of 576 atoms with the same length along the line. Forces are under 0.02 eV/Å, at the k-point (¼, ¼, ¼). Charged cells have Kumagai and Oba's correction, with r²SCAN's static permittivity (a mean of 13.7), and the two cells are aligned by the potential at the atoms farthest from the cores. A charge counts only where our own test finds its carriers bound to the defect, and not spread through the cell or along a core. A carrier that only a hybrid's own relaxation would trap is missed.", "search": "At the core the learned potential PET-OMat made 67 relaxations, from unlike sites and from random leaps. At each charge of the main search another learned potential relaxed 47 starts. DFT relaxed 17 structures: the lowest of those and some sites picked for their strain or bonding, and at other charges its own lowest and some with a bond opened. The perfect crystal was searched likewise, with 4 in DFT.", "known_errors": "This kind of calculation missed its small check against measurements. In Si, r²SCAN binds neutral O 44% and neutral B 90% more strongly than measured, and neutral Au 53% more weakly, though measurements average over sites. A weaker check of sites, mostly against images of nitride alloys, passed with 9 of 10: in eight cases in GaN, AlN and diamond (four from one experiment) r²SCAN puts the solute on the observed side of the core, as its size alone would, and in GaN it picks the dislocation that gathers more Al, but not the one that gathers more Mg. Binding energies in other hosts, and the charge levels, are unchecked. In 15 repeats, a cell with 1.8 times the atoms changed r²SCAN's binding by 0.025 eV (3%) on average, and by up to 0.08 eV (20%) for a charged dopant in GaAs. In 5, a longer line changed it by 0.016 eV (1%) on average. In 29 random cases, two searches from different seeds, one twice as wide and neither with exchanges of atoms, gave main values within 0.05 eV in 25. For a vacancy and an interstitial in SiC they differed by 0.6 and 0.7 eV (19 and 66%). In 6 cases the energy at some charge differed by over 0.1 eV, so the other charges and the levels are less sure. On 67 bindings in 14 semiconductors, r²SCAN in VASP differed by 0.024 eV (2%) on average, and at most by 0.18 eV (43%), for Cu in InP. That leaves out five in which VASP ended in another spin state, and those in which it gave no value. In 58 tests of r²SCAN, PBEsol and RPBE on small cells, these settings gave forces within 0.5% of those at 600 eV with the default cores.", "doubts": ["A charged defect's binding here includes the electrostatic potential of a charged line, which depends on the distance to the other core, and in a real crystal on its screening."], "charge": {"at_the_core": -1, "in_the_perfect_crystal": -1}, "binding_energy_eV": {"r²SCAN": 0.55, "HSE06": 0.54, "dielectric-dependent r²SCAN hybrid": 0.56}, "agreement": "All find attraction. They span 0.02 eV, or 4% of their mean size.", "by_charge": {"+1": {"r²SCAN at the core": "leaves holes in a band", "r²SCAN in the perfect crystal": "leaves holes in a band"}, "0": {"r²SCAN at the core": "4 As at 2.44–2.46 Å, 3.0 μB", "r²SCAN in the perfect crystal": "4 As at 2.43 Å, 5.0 μB", "binding_eV": {"r²SCAN": 0.25, "HSE06": 0.34}}, "−1": {"r²SCAN at the core": "4 As at 2.45–2.47 Å, 4.0 μB", "r²SCAN in the perfect crystal": "4 As at 2.42 Å, 4.0 μB", "binding_eV": {"r²SCAN": 0.55, "HSE06": 0.54}}, "−2": {"r²SCAN at the core": "4 As at 2.35–2.44 Å, 3.0 μB, but not stable while the clean core is neutral, so the core itself may hold these carriers", "r²SCAN in the perfect crystal": "4 As at 2.37 Å, 3.0 μB, and metastable, as freeing carriers to a band gains 0.41 eV"}, "−3": {"r²SCAN at the core": "4 As at 2.43–2.63 Å, 4.0 μB, but not stable while the clean core is neutral, so the core itself may hold these carriers", "r²SCAN in the perfect crystal": "not calculated"}}, "charge_levels": {"about": "Transitions between the charges that count, in eV above the perfect crystal's valence edge, so with no shallow, hydrogen-like ones. HSE06 has only the charges that r²SCAN makes stable in or near its gap, at the core or in the crystal. The core's are given only within the window in which the clean core stays neutral, as judged by the clean array's bands and by opening a bond to trap two carriers.", "r²SCAN": {"crystal's_gap": 0.96, "in_the_perfect_crystal": {"0/−1": 0.48}, "window": [0.1, 0.65], "at_the_core": {"0/−1": 0.19}, "binding_eV_with_the_Fermi_level_at_the_window's_ends": [0.25, 0.55]}, "HSE06": {"crystal's_gap": 1.36, "in_the_perfect_crystal": {"0/−1": 0.36}, "window": [0.12, 0.93], "at_the_core": {"0/−1": 0.16}, "binding_eV_with_the_Fermi_level_at_the_window's_ends": [0.34, 0.54]}}, "by_place": {"about": "r²SCAN's binding at each unlike place that it relaxed, with the charge 0 there and in the perfect crystal. It leaves out 1 where the defect didn't hold that charge or the other dislocation changed, which may be lower.", "columns": ["x from the core's middle (Å)", "y", "the clean site's volume (% over the crystal's)", "nearest atoms", "binding (eV)"], "rows": [[-2.2, 0.0, 8.0, "4 As at 2.44–2.46 Å, with 3 μB, for 5 in the crystal", 0.25], [-0.2, -3.4, 0.1, "4 As at 2.40–2.44 Å", 0.03], [2.0, 0.0, -0.6, "4 As at 2.41–2.45 Å", 0.03], [1.0, -6.7, -2.8, "4 As at 2.38–2.42 Å", 0.03], [-8.3, -9.8, 0.0, "4 As at 2.42–2.43 Å", 0.0, "between the dislocations"]]}, "structures_in_r²SCAN": {"about": "Of the main states. Atoms are given in Å from the guest, with z along the line, and at the core y normal to {111}. The crystal's nearest neighbours are 2.45 Å apart. A Löwdin charge depends on its basis, and suits only a comparison of the two places.", "clean_core": {"period_ang": 8.02, "in_8.02_ang_of_line": {"rings_of_3_4_5_or_7_atoms": {"5": 3}, "atoms_without_their_four_usual_neighbours": {"As bonded to 1 As and 3 Ga": 2}}, "shortest_and_longest_bonds_ang": {"Ga–As": [2.4, 2.56], "As–As": [2.53, 2.53]}, "least_and_greatest_bond_angle_deg": [91, 124]}, "at_the_core": {"ang_from_the_core's_middle": 2.2, "side": "level with its middle", "clean_site's_Voronoi_volume_percent_over_the_crystal's": 8.0, "clean_site's_neighbours": {"As": 4}, "electron's_potential_energy_at_the_clean_site_over_the_far_atoms'_eV": -0.3, "nearest_atoms": "4 As at 2.45–2.47 Å", "ang_off_its_site": 0.06, "host_atoms_that_moved_over_0.3_bonds": 0, "Lowdin_charge_e": 0.97, "moment_added_to_the_cell_muB": 4.0, "guest's_Hirshfeld_moment_muB": 3.37, "charge_correction_eV": 0.05, "atoms": ["Fe 0.00 0.00 0.00", "As 1.98 -1.00 -1.04", "As 0.28 2.38 0.57", "As -1.35 -0.89 -1.87", "As -1.13 -0.84 2.03", "Ga -0.93 3.21 -1.44", "Ga -0.19 -0.04 -3.82", "Ga 2.00 -3.38 -0.39", "Ga -3.58 -0.03 -1.81", "Ga -1.37 -3.29 1.95", "Ga -3.44 -0.03 2.18", "Ga -1.45 -3.32 -2.08", "Ga -0.23 -0.01 4.17", "As -0.30 -4.17 -0.11", "Ga 2.61 3.17 0.85", "As 0.22 2.39 -3.47", "Ga -0.93 3.27 2.51", "As 2.00 -1.06 -3.58", "Ga 4.19 -0.07 -0.72", "As -3.30 2.42 -1.55"]}, "in_the_perfect_crystal": {"nearest_atoms": "4 As at 2.42 Å", "ang_off_its_site": 0.0, "host_atoms_that_moved_over_0.3_bonds": 0, "Lowdin_charge_e": 0.96, "moment_added_to_the_cell_muB": 4.0, "guest's_Hirshfeld_moment_muB": 3.33, "charge_correction_eV": 0.05, "atoms": ["Fe 0.00 0.00 0.00", "As 1.15 -0.81 1.97", "As -0.01 2.42 0.00", "As -2.29 -0.80 0.00", "As 1.15 -0.81 -1.97", "Ga 0.02 -0.02 3.98", "Ga -2.32 -3.24 0.00", "Ga 2.28 3.26 0.00", "Ga 0.03 -0.02 -3.98", "Ga -3.47 -0.02 1.97", "Ga -1.14 3.28 1.97", "Ga -3.47 -0.02 -1.98", "Ga -1.14 3.28 -1.98", "Ga 3.45 -0.02 2.01", "Ga 1.17 -3.25 2.01", "Ga 3.45 -0.02 -2.02", "Ga 1.17 -3.24 -2.02"]}}, "run_times": ["r²SCAN relaxation of the host alone in the dipole's cell, with a search for lower electronic states, in our DFT code (576 atoms): 48 s on one H200.", "a search of a defect's sites and shapes, with the learned potential PET-OMat, 2 runs (576 atoms): 171 to 202 s each on 16 vCPUs (AMD EPYC).", "r²SCAN relaxation of the defect in the dipole's cell, with a search for lower electronic states, in our DFT code, 6 runs (576 atoms): 125 to 211 s each on one H100.", "r²SCAN relaxation of the defect in the dipole's cell, with a search for lower electronic states, in our DFT code, 11 runs (576 atoms): 91 to 195 s each on one H200.", "relaxations with a learned potential, and not DFT, 9 runs (576 atoms): 3 to 7 s each on one shared H100.", "r²SCAN relaxation of the host after the guest has left, in the dipole's cell, with a search for lower electronic states, in our DFT code (576 atoms): 64 s on one H200.", "HSE06 single point of the defect in the dipole's cell, with a search for lower electronic states, in our DFT code, 2 runs (576 atoms): 492 to 535 s each on one H200.", "HSE06 single point of the host alone in the dipole's cell, with a search for lower electronic states, in our DFT code (576 atoms): 93 s on one H100.", "HSE06 single point of the defect in the dipole's cell, with a search for lower electronic states, in our DFT code, 3 runs (576 atoms): 397 to 550 s each on one H100.", "r²SCAN relaxation of carriers that the clean core traps, in the dipole's cell, with a search for lower electronic states, in our DFT code (576 atoms): 52 s on one H200.", "r²SCAN relaxation of carriers that the clean core traps, in the dipole's cell, with a search for lower electronic states, in our DFT code (576 atoms): 54 s on one H100.", "HSE06 single point of carriers that the clean core traps, in the dipole's cell, with a search for lower electronic states, in our DFT code (576 atoms): 89 s on one H200.", "dielectric-dependent r²SCAN hybrid single point of the defect in the dipole's cell, with a search for lower electronic states, in our DFT code (576 atoms): 536 s on one H200.", "dielectric-dependent r²SCAN hybrid single point of the host alone in the dipole's cell, with a search for lower electronic states, in our DFT code (576 atoms): 113 s on one H200.", "r²SCAN relaxation of the host alone in the perfect supercell, with a search for lower electronic states, in our DFT code (576 atoms): 41 s on one H100.", "r²SCAN relaxation of the defect in the perfect supercell, with a search for lower electronic states, in our DFT code, 3 runs (576 atoms): 116 to 162 s each on one H200.", "r²SCAN relaxation of the defect in the perfect supercell, with a search for lower electronic states, in our DFT code (576 atoms): 129 s on one H100.", "HSE06 single point of the defect in the perfect supercell, with a search for lower electronic states, in our DFT code, 2 runs (576 atoms): 608 to 630 s each on one H200.", "HSE06 single point of the host alone in the perfect supercell, with a search for lower electronic states, in our DFT code (576 atoms): 87 s on one H200.", "dielectric-dependent r²SCAN hybrid single point of the defect in the perfect supercell, with a search for lower electronic states, in our DFT code (576 atoms): 501 s on one H200.", "dielectric-dependent r²SCAN hybrid single point of the host alone in the perfect supercell, with a search for lower electronic states, in our DFT code (576 atoms): 114 s on one H200."]}